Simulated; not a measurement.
{"formula": "Mn2FeNi", "space_group": "I-4m2", "property": "relaxed structure and formation energy", "method": {"name": "r²SCAN", "program": "dft", "known_error": "On magnetic metals in our tests, it missed measured formation enthalpies by 0.08 eV per atom and volumes by 2% on average. Its competing phases and elements may have used any of our builds. Put on one zero, their energies agreed within 0.13 meV per atom in nine of ten, but about one magnetic run in fifty ended in another state."}, "notes": ["A learned potential took the relaxation's first steps, and DFT finished it. No distortion of lower symmetry was looked for, except any that an order of spins or orbitals brings, so the crystal may be unstable against one.", "The hull is built from a list of measured and predicted phases of these elements, in the same method. Most of those were relaxed by a learned potential and then loosely by DFT, which in a few left the potential's cell as it was.", "In our tests the cohesive energies of 22 transition metals missed by 0.4 eV per atom on average, and a compound carries its elements' errors in proportion.", "The states at the Fermi level are averaged over about 0.1 eV.", "A label such as Mn1 counts that element's sites, in the structure's order.", "Our list of phases has no other structure of this formula, so none was compared.", "r²SCAN puts the magnetic metals Cr, Fe and Co too low in energy beside many of their compounds, so one that has been made can seem unstable, most of all where that element is among its competing phases. In our tests, the formation energies of CoSb, Co₂P, Zr₂Co, HfCo₂, FeGe, FeSi and Cr₃Si lay about 0.1 to 0.2 eV per atom above measured ones, but those of Pt's alloys with Cr or Fe (CrPt₃, FePt, FePt₃ and Fe₃Pt) lay about as far below.", "r²SCAN can give a metal moments that are too large, or that the real one lacks, and can choose the wrong order.", "r²SCAN's large moments on Mn made several metals' volumes over 5% too large in our tests."], "values": {"formation_energy_eV_per_atom": -0.059, "energy_above_hull_meV_per_atom": 88, "cohesive_energy_eV_per_atom": 4.0, "band_gap_eV": 0.0, "states_at_fermi_level_per_eV_per_atom": 0.57, "unenhanced_sommerfeld_coefficient_mJ_per_K2_per_mol_of_atoms": 1.35, "density_g_per_cm3": 7.64, "volume_Å3_per_atom": 12.19, "magnetic_order": "ferrimagnetic", "kind_of_order_is_decided_in_this_method": true, "net_moment_μB_per_formula_unit": 2.81, "dimensions_of_bonding": 3, "is_polar": false, "nearest_neighbours_Å": {"Mn–Fe": 2.56, "Mn–Ni": 2.56}, "neighbours": {"Mn1": "4 Fe at 2.56 Å, 4 Mn at 2.60 Å and 4 Ni at 2.60 Å [cuboctahedron]", "Mn2": "4 Ni at 2.56 Å, 4 Mn at 2.60 Å and 4 Fe at 2.60 Å [cuboctahedron]", "Fe": "8 Mn (4 at 2.56 and 4 at 2.60 Å) and 4 Ni at 2.60 Å [cuboctahedron]", "Ni": "8 Mn (4 at 2.56 and 4 at 2.60 Å) and 4 Fe at 2.60 Å [cuboctahedron]"}, "shortest_distances_of_other_pairs_Å": {"Fe–Fe": 3.61, "Ni–Ni": 3.61}, "lowest_mixture_of_other_formulas": [{"formula": "Mn3Ni2", "space_group": "P4/mmm", "share_of_atoms": 0.625, "formation_energy_eV_per_atom": -0.235, "structure_is_by_analogy": true}, {"formula": "Fe", "share_of_atoms": 0.25}, {"formula": "Mn", "share_of_atoms": 0.125}], "energy_above_that_mixture_meV_per_atom": 88}, "structure": {"cell": {"a": 3.615, "c": 7.462}, "sites": [["Mn", "2a", 0, 0, 0], ["Mn", "2c", 0, 0.5, 0.25], ["Fe", "2b", 0, 0, 0.5], ["Ni", "2d", 0, 0.5, 0.75]], "relaxed_in": "r²SCAN", "before_relaxation": {"source": "a calculated one from the Alexandria database", "space_group": "I-4m2", "cell": {"a": 3.564, "c": 7.218}, "sites": [["Mn", "2a", 0, 0, 0], ["Mn", "2c", 0, 0.5, 0.25], ["Fe", "2b", 0, 0, 0.5], ["Ni", "2d", 0, 0.5, 0.75]]}}, "notes_on_the_results": {"notes": ["The formation energy is relative to antiferromagnetic δ-Mn (lower in r²SCAN than its usual form), ferromagnetic bcc Fe and ferromagnetic fcc Ni."]}, "run_times": {"relaxation_and_ground_state": ["The learned potential PET-OMat, first guess at the structure, which DFT may not use (4 atoms): 7 s on 4 vCPUs (Intel Xeon).", "r²SCAN single point, 15 runs (spin-polarised): from 7 s (4 atoms, 200 k-points) to 21 s (8 atoms, 432 k-points, light settings) on 4 vCPUs (AMD EPYC), summing to 3.0 min.", "r²SCAN single point, 7 runs (8 atoms, spin-polarised, light settings): from 11 s to 18 s (both of those: 512 k-points) on 16 vCPUs (AMD EPYC), summing to 1.7 min.", "r²SCAN relaxation, 3 runs (4 atoms, spin-polarised): from 18 s (800 k-points, 6 steps) to 29 s (864 k-points, 7 steps) on 4 vCPUs (AMD EPYC), summing to 69 s.", "r²SCAN relaxation, 4 runs (spin-polarised): from 9 s (8 atoms, 432 k-points, 4 steps) to 32 s (8 atoms, 400 k-points, 11 steps) on 16 vCPUs (AMD EPYC), summing to 83 s.", "r²SCAN single point with band energies (4 atoms, 4,500 k-points, bands at 336 k-points, spin-polarised): 19 s on 16 vCPUs (AMD EPYC).", "Together these used 71 vCPU-minutes."]}}